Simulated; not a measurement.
{"formula": "RbSbF6", "space_group": "R-3", "property": "Mössbauer parameters", "of": {"nucleus": "121Sb"}, "method": {"name": "r²SCAN", "program": "dft", "known_error": "In our tests its isomer shifts missed 16 measured ones by 0.5 mm/s on average, and its quadrupole couplings missed 83 measured ones of various elements, three of them Sb's, by 10% in the median."}, "notes": ["The parameters are for atoms at rest. Velocities are for the γ ray of 37.13 keV. The coupling is eQVzz, for the ground level's tabulated quadrupole moment Q of −543 mb (Stone, IAEA, INDC(NDS)-0833, 2021).", "The isomer shift is against InSb, from the density at the nucleus by a straight line that is fitted to the measured shifts of 16 sites. In our tests that line put InSb itself at +0.47 mm/s, and not at zero. How well it ranks similar crystals hasn't been tested.", "Spin–orbit coupling is left out, which can move the gradients at and beside Sb. In our tests it moved some heavy elements' by next to nothing, and Bi's in Bi₂Se₃ by over half.", "The remaining notes are on the crystal's structure and ground state.", "The gap of a halide in r²SCAN is typically 25 to 35% too narrow, by our tests."], "structure": {"cell": {"a": 7.616, "c": 7.703}, "sites": [["Rb", "3a", 0, 0, 0], ["Sb", "3b", 0, 0, 0.5], ["F", "18f", 0.0585, 0.2236, 0.6454]], "relaxed_in": "r²SCAN", "starting_structure": "a calculated one from the Materials Project"}, "values": {"sites": {"Sb": {"isomer_shift_mm_per_s": 9.99, "quadrupole_coupling_mm_per_s": 0.78, "Vzz_1e21_V_per_m2": -1.79, "asymmetry": 0, "Vzz_axis": "along c"}}}, "ground_state": {"method": "r²SCAN", "program": "dft", "energy_above_hull_meV_per_atom": 0, "magnetic_order": "none"}, "notes_on_the_results": {"notes": ["By Löwdin's projections, Sb's valence shell holds 0.87 s and 1.47 p electrons, of which the p orbital along the axis of Vzz holds 0.50 electrons, and the two across it 0.49 each on average. These counts move charge from anions to cations, so they compare only between sites with like neighbours, and to about 0.03 electron. In our tests an imbalance of under 0.2 electron followed the gradient poorly. In a few test crystals an s electron was worth about −19 mm/s of shift, and a p electron +1."]}, "run_times": {"this_property": ["r²SCAN single point with electric field gradients (8 atoms, 320 k-points): 8 s on 4 vCPUs (AMD EPYC).", "r²SCAN single point (8 atoms, 320 k-points): 10 s on 4 vCPUs (AMD EPYC).", "Together these used 72 vCPU-seconds."]}}